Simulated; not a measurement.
{"material": "Pt on AlSb(001)", "family": "semiconductors under one contact", "design": {"semiconductor": "AlSb", "face": "(001)", "contact": "Pt"}, "name": "Pt on AlSb(001)", "semiconductor": "AlSb", "semiconductor_face": "(001)", "contact": "Pt", "contact_structure": "fcc", "contact_space_group": "Fm-3m", "spin": "none, so any magnetic order is left out", "terminating_element": null, "segregated_element": null, "method": "Periodic cells of alternating semiconductor and contact, each with two interfaces and its own orientation of the contact, which takes the strain. The learned potential PET-MAD chose each cell's endings and arrangement. Our DFT code then relaxed all but the semiconductor's middle in r²SCAN (PAW, 480 eV). A barrier joins r²SCAN's Fermi level to the bulk's HSE06 band edges through the electrostatic potential in that middle, with spin–orbit coupling in the valence edge. It and the interface energy are means of the cell's two interfaces. The interface energy is against the bulk semiconductor and the strained contact, whose strain energy is the learned potential's, at the chemical potentials given, and against the pure element for any added atoms. A relaxation has settled once its forces are under 0.12 eV/Å and the next step promises under 0.03 eV, or once they are under 0.35 eV/Å and two steps have gained under 0.03 eV.", "check_against_measurements": {"summary": "The calculated electron barriers were compared with 84 published values, for cleanly laid metals and a few silicides on 16 semiconductors, and their difference between two semiconductors under one contact was 0.42 eV off (root mean square), or 0.38 eV without two partly finished cases. Diamond, SiC, GaN and ZnO were then set aside, as their barriers had been 0.6 to 1.2 eV off in separate checks of changing the contact, and on the other eleven it was 0.30 eV off, against 0.58 eV for predicting none, with barriers that were 0.16 eV too low on average, and nearly 0.4 eV on ZnS, ZnTe and CdTe. The difference between two contacts on one III–V crystal was worse than predicting none, and so was that between two nitrides or other such compounds on Si or Ge. On Ge, counting a later comparison, six of the seven contacts that were calculated under 0.35 eV measure 0.49 to 0.60. The ordered alloys, InAs, GaSb, AlSb, AlP, BP, BAs, BeTe, CdSe, the polar faces of CdS, compound contacts on any of these but Si and Ge, hole barriers, interface energies and the effect of changing the face are unchecked.", "properties": {"electron barrier": {"bar": "missed, with an error in a change of 0.42 eV, against a bar of 0.40 and 1.50 for predicting no change, once two partly finished cases are counted", "least_change_taken_as_resolved": "0.45 eV"}}, "failed": {"a barrier's change between two contacts on one III–V crystal": "an error in a change of 0.22 eV, against a bar of 0.40 and 0.17 for predicting no change", "a barrier's change between two nitrides or other such compounds on Si or Ge": "an error in a change of 0.36 eV, against a bar of 0.40 and 0.26 for predicting no change"}}, "notes": ["every interface is clean and at 0 K; the search lets the outer 3 to 4 Å of each crystal mix, which for a reactive metal can take up most or all of the contact, as that may be only 11 Å thick", "the search is short and can miss the lowest arrangement, and the barriers have no image lowering or band bending", "the k-mesh is shifted to leave out the zone's centre, so states at a band's very edge aren't sampled; a negative barrier means that the Fermi level lies in the band, and its size is rough", "VASP supplied the band edges' small steps from the k-mesh to the true extrema, and the spin–orbit shift"], "caution": "Some of these results are doubtful; see the notes after them.", "electron_barrier_eV": 1.26, "hole_barrier_eV": 0.31, "hse06_band_gap_eV": 1.57, "interface_energy_J_per_m2": -2.98, "values_are": "means over the cells", "cells_without_a_result": 0, "barrier_standard_error_eV": 0.14, "barrier_standard_error_is": "from the 0.14 eV by which such a contact's cells usually scatter", "chemical_potentials_against_the_elements_eV": {"Al": -0.27, "Sb": -0.27, "Pt": 0.0}, "cells": [{"contact_face": "(100)", "contact_strains_percent": [-0.8, -0.8], "area_angstrom2": 38.2, "formula": "Al21Pt34Sb16", "electron_barrier_eV": 1.26, "hole_barrier_eV": 0.31, "interface_energy_J_per_m2": -2.98, "rough_electron_barriers_at_the_semiconductors_upper_and_lower_faces_from_the_field_in_its_middle_eV": [1.33, 1.19], "k_mesh": [4, 4, 1], "largest_force_eV_per_angstrom": 0.099, "relaxation_settled": true, "thickest_mixed_layer_angstrom": 2.7, "contact_atoms": 34, "contact_atoms_over_3.6_angstrom_from_the_semiconductors": 15, "structure_from_the_learned_potential": {"lattice_angstrom": [[4.37, 4.37, 0.0], [-4.37, 4.37, 0.0], [2.889, -0.742, 38.561]], "species": ["Pt", "Pt", "Pt", "Pt", "Pt", "Al", "Al", "Al", "Al", "Pt", "Pt", "Pt", "Pt", "Sb", "Sb", "Al", "Al", "Sb", "Sb", "Al", "Al", "Sb", "Sb", "Al", "Al", "Sb", "Sb", "Al", "Al", "Sb", "Sb", "Al", "Al", "Sb", "Sb", "Al", "Al", "Sb", "Sb", "Al", "Al", "Sb", "Sb", "Pt", "Pt", "Pt", "Pt", "Pt", "Al", "Al", "Al", "Pt", "Pt", "Pt", "Pt", "Pt", "Pt", "Pt", "Pt", "Pt", "Pt", "Pt", "Pt", "Pt", "Pt", "Pt", "Pt", "Pt", "Pt", "Pt", "Pt"], "cartesian_positions_angstrom": [[-1.853, 4.453, -14.45], [-0.121, 0.998, -14.433], [0.759, 3.617, -14.416], [-0.931, 7.136, -14.38], [1.634, 6.226, -14.176], [-3.516, 3.752, -12.714], [-0.266, 5.355, -12.716], [-0.882, 2.639, -12.686], [2.421, 4.355, -12.679], [1.756, 1.846, -12.42], [-0.335, 0.774, -10.932], [0.447, 3.807, -10.875], [-2.213, 4.259, -10.314], [-1.681, 7.001, -10.069], [1.799, 6.004, -9.93], [-3.97, 4.433, -8.574], [-0.401, 4.304, -8.557], [0.004, 2.184, -6.937], [0.0, 6.558, -6.976], [-2.185, 2.185, -5.408], [2.185, 2.185, -5.408], [-2.185, 4.37, -3.863], [2.185, 4.37, -3.863], [0.0, 0.0, -2.318], [0.0, 4.37, -2.318], [0.0, 2.185, -0.772], [0.0, 6.555, -0.772], [2.185, 6.555, 0.772], [2.185, 2.185, 0.772], [-2.185, 4.37, 2.318], [2.185, 4.37, 2.318], [0.0, 0.0, 3.863], [0.0, 4.37, 3.863], [0.0, 2.185, 5.408], [0.0, 6.555, 5.408], [-2.167, 2.188, 6.936], [2.164, 2.17, 6.977], [2.137, 4.393, 8.467], [-2.181, 4.335, 8.53], [-0.092, 8.357, 10.066], [0.035, 4.635, 10.219], [1.667, 2.019, 11.209], [-1.895, 2.439, 11.667], [-0.151, 6.547, 11.811], [-0.183, 0.532, 12.4], [1.241, 4.283, 12.502], [-2.374, 6.34, 13.892], [-0.769, 2.89, 13.972], [-3.158, 3.832, 14.253], [-0.046, 5.422, 14.298], [2.771, 4.593, 14.453], [1.853, 6.363, 15.928], [-0.694, 7.239, 15.963], [0.16, 1.131, 16.011], [1.018, 3.725, 16.04], [-1.605, 4.617, 16.06], [0.186, 5.485, 18.083], [-0.756, 2.878, 18.071], [2.775, 4.623, 18.058], [1.916, 1.988, 18.072], [-3.384, 3.745, 18.074], [-1.606, 4.629, 20.079], [1.898, 6.36, 20.09], [1.03, 3.732, 20.078], [0.137, 1.128, 20.071], [-0.705, 7.235, 20.088], [-3.333, 3.767, 22.105], [0.168, 5.49, 22.093], [-0.74, 2.845, 22.081], [2.81, 4.609, 22.098], [1.877, 2.007, 22.081]]}, "structure_relaxed_in_r2scan": {"lattice_angstrom": [[4.37, 4.37, 0.0], [-4.37, 4.37, 0.0], [2.872, -0.75, 38.586]], "species": ["Pt", "Pt", "Pt", "Pt", "Pt", "Al", "Al", "Al", "Al", "Pt", "Pt", "Pt", "Pt", "Sb", "Sb", "Al", "Al", "Sb", "Sb", "Al", "Al", "Sb", "Sb", "Al", "Al", "Sb", "Sb", "Al", "Al", "Sb", "Sb", "Al", "Al", "Sb", "Sb", "Al", "Al", "Sb", "Sb", "Al", "Al", "Sb", "Sb", "Pt", "Pt", "Pt", "Pt", "Pt", "Al", "Al", "Al", "Pt", "Pt", "Pt", "Pt", "Pt", "Pt", "Pt", "Pt", "Pt", "Pt", "Pt", "Pt", "Pt", "Pt", "Pt", "Pt", "Pt", "Pt", "Pt", "Pt"], "cartesian_positions_angstrom": [[-1.837, 4.451, -14.49], [-0.107, 1.002, -14.449], [0.758, 3.604, -14.426], [-0.912, 7.143, -14.409], [1.66, 6.22, -14.199], [-3.481, 3.762, -12.724], [-0.248, 5.335, -12.756], [-0.872, 2.631, -12.66], [2.441, 4.342, -12.691], [1.797, 1.85, -12.412], [-0.344, 0.754, -10.964], [0.436, 3.834, -10.877], [-2.228, 4.278, -10.304], [-1.764, 6.99, -9.992], [1.799, 6.013, -9.988], [-3.971, 4.43, -8.567], [-0.431, 4.314, -8.557], [-0.004, 2.188, -6.944], [0.001, 6.571, -6.975], [-2.185, 2.185, -5.408], [2.185, 2.185, -5.408], [-2.185, 4.37, -3.863], [2.185, 4.37, -3.863], [0.0, 0.0, -2.318], [0.0, 4.37, -2.318], [0.0, 2.185, -0.772], [0.0, 6.555, -0.772], [2.185, 6.555, 0.772], [2.185, 2.185, 0.772], [-2.185, 4.37, 2.318], [2.185, 4.37, 2.318], [0.0, 0.0, 3.863], [0.0, 4.37, 3.863], [0.0, 2.185, 5.408], [0.0, 6.555, 5.408], [-2.156, 2.188, 6.902], [2.17, 2.175, 6.969], [2.185, 4.422, 8.459], [-2.127, 4.308, 8.5], [-0.032, 8.358, 10.069], [0.072, 4.609, 10.184], [1.587, 2.035, 11.18], [-1.954, 2.417, 11.724], [-0.222, 6.52, 11.758], [-0.187, 0.536, 12.426], [1.214, 4.258, 12.52], [-2.424, 6.319, 13.914], [-0.794, 2.908, 14.031], [-3.208, 3.832, 14.304], [-0.054, 5.439, 14.291], [2.731, 4.618, 14.451], [1.833, 6.359, 15.981], [-0.72, 7.26, 15.96], [0.133, 1.136, 16.065], [0.995, 3.731, 16.09], [-1.618, 4.638, 16.083], [0.162, 5.506, 18.105], [-0.774, 2.873, 18.106], [2.772, 4.617, 18.092], [1.895, 2.002, 18.102], [-3.372, 3.741, 18.104], [-1.608, 4.627, 20.088], [1.885, 6.361, 20.106], [1.019, 3.733, 20.082], [0.13, 1.125, 20.08], [-0.717, 7.231, 20.103], [-3.355, 3.759, 22.107], [0.166, 5.479, 22.088], [-0.746, 2.84, 22.076], [2.806, 4.615, 22.095], [1.877, 1.995, 22.07]]}}], "notes_on_the_results": {"notes": ["the chemical potentials given are in the middle of the range that the two crystals allow; the search could add or remove atoms at those, as if from a reservoir, and the interface energy includes what that gained; had the two crystals been their only source, with pure elements left over, the same cells would give about −2.7 J/m², or less if those elements reacted in turn", "in its cell the two crystals have mixed, so the interface isn't abrupt: the barrier there is that of the mixed layer found, and not of the contact's own crystal and face, and the interface energy includes the heat of that reaction, as far as this thin cell and short search let it go"]}, "run_times": ["structure search with the learned potential PET-MAD (71 atoms): 369 s on 16 vCPUs (AMD EPYC).", "r²SCAN relaxation in our DFT code (71 atoms): 38 s on 16 vCPUs (AMD EPYC).", "r²SCAN single point in our DFT code (71 atoms): 185 s on 16 vCPUs (Intel Xeon)."]}